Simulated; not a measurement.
{"formula": "V3NiIr2", "space_group": "Cmmm", "property": "Mössbauer parameters", "of": {"nucleus": "193Ir"}, "method": {"name": "r²SCAN", "program": "dft", "known_error": "These runs use the DFT code's usual PAW data, as the ground state did."}, "notes": ["The hyperfine field rests on the calculated magnetic order, leaves out its orbital and dipolar parts, which can be as large, and isn't given as a value. It has hardly been tested at this nucleus, and may be several times off.", "Spin–orbit coupling is left out, which can move the gradients at and beside Ir. In our tests it moved some heavy elements' by next to nothing, and Bi's in Bi₂Se₃ by over half.", "The gradients are those of the magnetic state, whose order, uneven filling of the orbitals or slight distortion can give a site a gradient or an asymmetry that the structure's symmetry forbids."], "caution": "The crystal's structure or ground state is in some doubt; see the notes after the results.", "values": {"sites": {"Ir": {"isomer_shift_mm_per_s": 1.59, "quadrupole_splitting_mm_per_s": 0.79, "Vzz_1e21_V_per_m2": 5.09, "asymmetry": 0.28, "Vzz_axis": "along c", "contact_hyperfine_field_T": null}}}, "structure": {"cell": {"a": 3.776, "b": 11.245, "c": 3.679}, "sites": [["V", "2a", 0, 0, 0], ["V", "4i", 0, 0.3373, 0], ["Ni", "2c", 0.5, 0, 0.5], ["Ir", "4j", 0, 0.1616, 0.5]], "relaxed_in": "r²SCAN", "starting_structure": "a calculated one from the Alexandria database"}, "ground_state": {"method": "r²SCAN", "program": "dft", "energy_above_hull_meV_per_atom": 48, "magnetic_order": "antiferromagnetic", "kind_of_order_is_decided_in_this_method": false}, "notes_on_the_results": {"notes": ["The parameters are for atoms at rest. Velocities are for the γ ray of 73 keV. The splitting has the sign of eQVzz, for the ground level's tabulated quadrupole moment Q of +751 mb (Stone, IAEA, INDC(NDS)-0833, 2021).", "At Ir the calculation gives a contact hyperfine field of size 10.4 T.", "By Löwdin's projections in the DFT code, Ir's d orbitals hold 7.97 electrons, and dxy + dx²−y² − (dxz + dyz)/2 − dz² is −0.01, with z along the axis of Vzz. These counts move charge from anions to cations, so they compare only between sites with like neighbours, and to about 0.03 electron. A positive imbalance makes Vzz more positive, but uneven p orbitals, which aren't counted, often outweigh it.", "The isomer shift is against Ir metal, from the density at the nucleus by a straight line that is fitted to the measured shifts of 7 sites. So few sites make the known error itself unsure, and five of them are complex ions, which we calculated in salts of our own choice.", "The remaining notes are on the crystal's structure and ground state.", "DFT often gives a metal weak moments that the real one lacks, so this one's may not be real."]}, "run_times": {"this_property": ["r²SCAN single point with electric field gradients (6 atoms, 5,184 k-points, spin-polarised): 3.3 min on 16 vCPUs (Intel Xeon).", "r²SCAN single point with electric field gradients on a coarser k-mesh as a check (6 atoms, 2,304 k-points, spin-polarised): 3.8 min on 4 vCPUs (Intel Xeon).", "r²SCAN single point (6 atoms, 1,200 k-points, spin-polarised): 3.4 min on 4 vCPUs (AMD EPYC).", "Together these used 82 vCPU-minutes."]}}